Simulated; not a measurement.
{"step": "CH3CH* → CH3C* + H*", "face": "D0₂₃-ZrAl₃(110)", "about": "Part of a network of reactions for the thermal atomic layer deposition of ZrAl3 on itself. The slab was cut from the crystal at rev-vdW-DF2's lattice (a = 4.007, c = 17.296 Å), and is 8.6 Å thick, with its lowest 57% of atoms held and Al outermost. In rev-vdW-DF2 it had the lowest surface energy of 26 endings of 5 low-index faces that aren't polar, each in its smallest cell, at chemical potentials midway between those of the film's equilibria with its two neighbouring solids. In rev-vdW-DF2's tests of this slab with Cl, CO and an adatom, a finer k-mesh than the energies' moved an energy of adsorption by up to 0.03 eV (1.9%), a wider cell (where the site was the same) by 0.01 eV (0.7%), and more held layers by 0.05 eV (3.6%), where the percentages are of those energies' mean size. The film is taken to be this form of the crystal, though it may grow in another, or be amorphous.", "method": "Plane-wave PAW DFT in our DFT code. rev-vdW-DF2 made the structures and vibrations, from starts that learned potentials proposed, and r²SCAN+rVV10, optB88-vdW and RPBE are single points on those structures. optB88-vdW is close kin to rev-vdW-DF2, so their agreement shows little, and RPBE has no dispersion, so it binds large fragments too weakly. A star marks what is adsorbed. Each fragment is alone in its cell on a clean face, where a film that grows is crowded and rough. Energies are electronic, with no zero-point energy unless they say so. The slab is Al66Zr18, with its lowest 48 atoms held, in a cell of 1.47 nm² by 25 Å, with a dipole correction. Its k-mesh is 2×2 shifted for structures and 3×3 shifted for energies, which are extrapolated from a Gaussian smearing of 0.2 eV. Each energy had a search for lower electronic states. rev-vdW-DF2's also tested for a magnet, and the other methods have spin only where it found one. Wavenumbers are with the slab held still, so by the reduced mass the stretch of a bond to one of its atoms is too low, by up to about half where that atom is much the lighter. Reactants and products are each at their lowest found, and apart, from runs that aren't among those timed here. Atoms count as bonded within 1.22 times the sum of their covalent radii plus 0.1 Å, and hollows of different stacking aren't told apart.", "search": "The learned potential PET-MAD began 18 scans and 40 guesses with the bonds half made, and refined the lowest, which it also tried at 24 other places. Another learned potential climbed from 32 copies of the lowest tops. DFT tried 2 of the lowest paths, and a lower one may exist. Moves between sites and conformers are taken to be faster than the step. One calculator jumped between all these structures, which is the likely cause of any warning on its trajectory's energy.", "known_errors": ["Against 15 barriers of small molecules on Ru, Rh, Ir and NiAl, derived from measurements (three are those of functionals that match molecular beams, one of them RPBE), the mean absolute error was 0.41 eV (46% of the mean size) in rev-vdW-DF2, 0.50 (55%) in r²SCAN+rVV10, 0.35 (39%) in optB88-vdW and 0.16 (18%) in RPBE. On average rev-vdW-DF2 put the 7 from the gas 0.56 eV (77%) too low, the 5 splittings on the surface 0.29 eV (31%) too low and the 3 recombinations 0.28 eV (22%) too high. In rev-vdW-DF2, 29 differences between them of over 0.2 eV (0.87 on average) were 58% off, and 86% had the right sign. So rev-vdW-DF2 missed our pass mark (0.2 eV and 25%, with differences under 50% off and 85% right in sign). RPBE met it. Trends between faces are barely tested. No measured case had a halogen, a precursor or a large ligand, or was on Mo or a silicide.", "A random 162 steps were searched again on PET-MAD alone, about three times as hard and from another seed. In rev-vdW-DF2 its top was over 0.1 eV lower (about 14% of a typical barrier) in 24, and that much higher in 11. Only 10 of the lower ones were converged saddles that lead to the products, and those were at most 0.5 eV lower.", "As a test of the program alone, VASP made r²SCAN+rVV10 single points on the same structures for 1099 steps of smaller fragments without spin. Its barriers differed from our DFT code's by a mean 0.004 eV (0.6% of their mean size), and by at most 0.03."], "outcome": "The top is a saddle that was converged on DFT's forces, with a negative curvature along its mode. DFT relaxations from its two sides gave the structures before and after it. Those could stop at 0.05 eV/Å, so either may be a shelf and no true minimum.", "top_above_the_reactants_eV": {"rev-vdW-DF2": 1.13, "r²SCAN+rVV10": 1.23, "optB88-vdW": 1.18, "RPBE": 1.33, "range": "0.20 eV, 16% of their mean size (0.10 eV without RPBE)"}, "reaction_energy_eV": {"rev-vdW-DF2": 0.58, "r²SCAN+rVV10": 0.53, "optB88-vdW": 0.58, "RPBE": 0.73, "range": "0.20 eV, 33% of their mean size (0.05 eV without RPBE)", "signs": "agree"}, "rates": {"about": "By transition-state theory, at kT/h over the highest in free energy of the top and the two sides, with no tunnelling, diffusion or count of equivalent paths. Where two fragments meet, a constant is per site, and is to be multiplied by both coverages. The adsorbate's atoms vibrate harmonically on a rigid slab, with imaginary modes and those under 50 cm⁻¹ raised to that, which understates the entropy of what is loosely bound.", "°C": [200, 300, 400], "forward": {"rev-vdW-DF2_zero_point_change_to_the_top_eV": -0.16, "rev-vdW-DF2_prefactor_over_the_top_at_300_°C_per_s": "6.3e+12", "log10_rate_constant_per_s": {"rev-vdW-DF2": [2.4, 4.3, 5.6], "r²SCAN+rVV10": [1.3, 3.4, 4.9], "optB88-vdW": [1.9, 3.9, 5.3], "RPBE": [0.3, 2.6, 4.2], "range": [2.1, 1.7, 1.4], "range_without_RPBE": [1.1, 0.9, 0.7]}}, "backward": {"rev-vdW-DF2_zero_point_change_to_the_top_eV": -0.02, "rev-vdW-DF2_prefactor_over_the_top_at_300_°C_per_s": "3.6e+12", "log10_rate_constant_per_s": {"rev-vdW-DF2": [6.9, 8.0, 8.7], "r²SCAN+rVV10": [5.2, 6.6, 7.5], "optB88-vdW": [6.3, 7.5, 8.2], "RPBE": [6.4, 7.5, 8.3], "range": [1.7, 1.4, 1.2], "range_without_RPBE": [1.7, 1.4, 1.2]}}}, "in_rev-vdW-DF2": {"apart": {"CH3CH*": "C to 2 Al", "CH3C*": "C to 2 Al and 1 Zr", "H*": "H to 2 Al"}, "along_the_path": {"before": {"eV_against_the_top_on_the_structures_mesh": -0.68, "parting_C1–H2_Å": 1.14, "bonded": "C to 2 Al and 1 Zr; H to 1 Zr"}, "top": {"eV_against_the_top_on_the_structures_mesh": 0.0, "parting_C1–H2_Å": 1.72, "bonded": "C to 2 Al and 1 Zr; H to 1 Zr"}, "after": {"eV_against_the_top_on_the_structures_mesh": -0.21, "parting_C1–H2_Å": 2.47, "bonded": "C to 2 Al and 1 Zr; H to 2 Al and 1 Zr"}}, "at_the_top": {"bonds_to_the_slab_Å": {"C1–Al(s)": [1.97, 1.99], "C1–Zr(s)": [2.46], "H2–Zr(s)": [1.94]}, "own_bonds_Å": {"C1–C3": 1.53, "C3–H4": 1.11, "C3–H5": 1.1, "C3–H6": 1.11}, "bader_charge_e": -2.04, "bader_charges_e": {"C1": -1.6, "H2": -0.45, "C3": 0.04, "H4": -0.02, "H5": -0.0, "H6": -0.02}, "work_function_eV": {"clean": 4.21, "with_it": 4.19}, "d_band_centre_of_the_bonded_atoms_when_clean_eV": 1.24, "largest_move_of_a_slab_atom_Å": 0.23, "wavenumbers_cm-1": "911i 131 155 238 263 413 438 534 977 1001 1024 1347 1424 1427 1539 2861 2902 2957", "structure_Å": "C1 0.00 0.00 0.65; H2 -0.89 1.46 0.46; C3 -0.27 0.13 2.15; H4 -0.02 1.14 2.53; H5 0.33 -0.59 2.73; H6 -1.33 -0.05 2.39; Zr(s) -1.00 0.93 -1.40; Al(s) 1.73 0.45 -0.17; Al(s) -0.49 -1.73 -0.20"}}, "run_times": ["a search for a fragment's poses with the learned potential PET-MAD (90 atoms): 259 s on 16 vCPUs (Intel Xeon).", "a search for a step's saddles with the learned potential PET-MAD (90 atoms): 962 s on 16 vCPUs (AMD EPYC).", "rev-vdW-DF2 search for a saddle and its ends in our DFT code, with the learned potential PET-MAD choosing the steps (90 atoms): 817 s on 16 vCPUs (Intel Xeon).", "rev-vdW-DF2 relaxation of a slab in our DFT code (84 atoms): 34 s on 16 vCPUs (Intel Xeon).", "rev-vdW-DF2 single point on a slab in our DFT code, with a search for lower electronic states, 3 runs (84 to 90 atoms): 63 to 531 s each on 16 vCPUs (AMD EPYC, Intel Xeon).", "r²SCAN+rVV10 single point on a slab in our DFT code, with a search for lower electronic states, 2 runs (84 to 90 atoms): 99 to 119 s each on 16 vCPUs (AMD EPYC).", "optB88-vdW single point on a slab in our DFT code, with a search for lower electronic states, 2 runs (84 to 90 atoms): 56 to 88 s each on 16 vCPUs (AMD EPYC, Intel Xeon).", "RPBE single point on a slab in our DFT code, with a search for lower electronic states, 2 runs (84 to 90 atoms): 31 to 38 s each on 16 vCPUs (AMD EPYC).", "searches for saddles and their ends with a learned potential, and not DFT (90 atoms): 9 s on one shared H100.", "rev-vdW-DF2 force constants of an adsorbate by finite differences in our DFT code (90 atoms): 440 s on 16 vCPUs (AMD EPYC)."]}